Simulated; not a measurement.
{"formula": "CrNiAl2", "space_group": "P4/mmm", "property": "relaxed structure and formation energy", "method": {"name": "r²SCAN", "program": "dft", "known_error": "On magnetic metals in our tests, it missed measured formation enthalpies by 0.08 eV per atom and volumes by 2% on average. Its competing phases and elements may have used any of our builds. Put on one zero, their energies agreed within 0.13 meV per atom in nine of ten, but about one magnetic run in fifty ended in another state."}, "notes": ["A learned potential took the relaxation's first steps, and DFT finished it. No distortion of lower symmetry was looked for, except any that an order of spins or orbitals brings, so the crystal may be unstable against one.", "The hull is built from a list of measured and predicted phases of these elements, in the same method. Most of those were relaxed by a learned potential and then loosely by DFT, which in a few left the potential's cell as it was.", "In our tests the cohesive energies of 22 transition metals missed by 0.4 eV per atom on average, and a compound carries its elements' errors in proportion.", "The states at the Fermi level are averaged over about 0.1 eV.", "The formation energy is relative to antiferromagnetic bcc Cr, ferromagnetic fcc Ni and fcc Al.", "r²SCAN puts the magnetic metals Cr, Fe and Co too low in energy beside many of their compounds, so one that has been made can seem unstable, most of all where that element is among its competing phases. In our tests, the formation energies of CoSb, Co₂P, Zr₂Co, HfCo₂, FeGe, FeSi and Cr₃Si lay about 0.1 to 0.2 eV per atom above measured ones, but those of Pt's alloys with Cr or Fe (CrPt₃, FePt, FePt₃ and Fe₃Pt) lay about as far below.", "r²SCAN can give a metal moments that are too large, or that the real one lacks, and can choose the wrong order."], "caution": "Some of these results are doubtful; see the notes after them.", "values": {"formation_energy_eV_per_atom": -0.365, "energy_above_hull_meV_per_atom": 97, "cohesive_energy_eV_per_atom": 4.2, "band_gap_eV": 0.0, "states_at_fermi_level_per_eV_per_atom": 0.4, "unenhanced_sommerfeld_coefficient_mJ_per_K2_per_mol_of_atoms": 0.95, "density_g_per_cm3": 5.31, "volume_Å3_per_atom": 12.87, "magnetic_order": "antiferromagnetic", "kind_of_order_is_decided_in_this_method": false, "net_moment_μB_per_formula_unit": 0.0, "dimensions_of_bonding": 3, "is_polar": false, "nearest_neighbours_Å": {"Cr–Al": 2.57, "Ni–Al": 2.57}, "neighbours": {"Cr": "8 Al at 2.57 Å and 4 Ni at 2.83 Å", "Ni": "8 Al at 2.57 Å and 4 Cr at 2.83 Å", "Al": "4 Cr at 2.57 Å, 4 Ni at 2.57 Å and 4 Al at 2.83 Å"}, "shortest_distances_of_other_pairs_Å": {"Cr–Cr": 3.22, "Ni–Ni": 3.22}, "lowest_mixture_of_other_formulas": [{"formula": "Ni2Al3", "space_group": "P-3m1", "share_of_atoms": 0.625, "formation_energy_eV_per_atom": -0.64, "structure_is_from": "the Materials Project"}, {"formula": "Cr4Al", "space_group": "I4/m", "share_of_atoms": 0.208, "formation_energy_eV_per_atom": -0.113, "structure_is_from": "Alexandria"}, {"formula": "CrAl", "space_group": "Pm-3m", "share_of_atoms": 0.167, "formation_energy_eV_per_atom": -0.232, "structure_is_by_analogy": true}], "energy_above_that_mixture_meV_per_atom": 97}, "structure": {"cell": {"a": 4, "c": 3.218}, "sites": [["Cr", "1a", 0, 0, 0], ["Ni", "1c", 0.5, 0.5, 0], ["Al", "2e", 0, 0.5, 0.5]], "relaxed_in": "r²SCAN", "before_relaxation": {"source": "a calculated one from the Alexandria database", "space_group": "P4/mmm", "cell": {"a": 4.062, "c": 3.108}, "sites": [["Cr", "1a", 0, 0, 0], ["Ni", "1c", 0.5, 0.5, 0], ["Al", "2e", 0, 0.5, 0.5]]}}, "notes_on_the_results": {"notes": ["Another structure of this formula, one built by analogy with a form of MnNiAl₂, in space group P4/mmm too but with its atoms arranged differently, lies 53 meV per atom below the crystal. That structure has a formation energy of −0.419 eV per atom and 13.2 Å³ per atom, and is listed with 4 atoms in its primitive cell. On its own mesh of k-points, that structure's gap is zero in r²SCAN.", "The magnetic order is undecided, since the lowest states are too close to rank with confidence."]}, "run_times": {"relaxation_and_ground_state": ["The learned potential PET-OMat, first guess at the structure, which DFT may not use (4 atoms): 10 s on 4 vCPUs (AMD EPYC).", "r²SCAN single point, 21 runs: from 3 s (4 atoms, 160 k-points, spin-polarised) to 24 s (16 atoms, 196 k-points, spin-polarised, light settings) on 4 vCPUs, summing to 2.6 min.", "r²SCAN single point, 4 runs (spin-polarised): from 7 s (16 atoms, 256 k-points, light settings) to 10 s (8 atoms, 2,016 k-points) on 16 vCPUs, summing to 35 s.", "r²SCAN relaxation, 2 runs (4 atoms, spin-polarised): 12 s (768 k-points, 5 steps) and 16 s (700 k-points, 7 steps) on 4 vCPUs (Intel Xeon).", "r²SCAN relaxation, 6 runs (spin-polarised): from 6 s (8 atoms, 384 k-points, 5 steps) to 21 s (4 atoms, 4,032 k-points, 6 steps) on 16 vCPUs, summing to 78 s.", "r²SCAN single point with band energies (8 atoms, 2,016 k-points, bands at 205 k-points, spin-polarised): 10 s on 16 vCPUs (AMD EPYC).", "Together these used 46 vCPU-minutes."]}}